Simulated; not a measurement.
{"formula": "La3Cu3Sb4", "space_group": "I-43d", "property": "point defect", "of": {"defect": "Zr on La's site"}, "method": {"name": "r²SCAN supercell at one k-point, searched from several starting structures in PBEsol, corrected for its size, and set against HSE06's band edges", "program": "VASP 6.6.1, with our DFT code for the band edges and the permittivity, and pydefect 0.10.1 for the correction"}, "notes": ["Charges from +1 to −1 were calculated, in a supercell of 60 atoms whose images lie 9.9 Å apart. There, at one mean-value k-point, away from Γ, VASP relaxed twelve defect structures with PBEsol, and then, with r²SCAN, the best at each charge that the defect held. A relaxation stops, often at its first step in the second functional, once it is predicted to gain under 4 meV more in the first or 8 meV in the second, and that gain is counted. One that runs out of steps may have up to 50 meV left. The size correction (after Kumagai and Oba) uses a static permittivity of 25, from our DFT code's perturbation theory with r²SCAN. That functional gives this crystal a direct gap of only 0.43 eV, so the permittivity is a rough one, from a coarse k-mesh that avoids the points of high symmetry.", "Only the nearest neighbours are listed, so longer bonds may be left out."], "caution": "Some of these results are doubtful; see the notes after them.", "values": {"host_band_gap_eV": 0.54, "stable_charges": [1, 0], "transition_levels": [{"charges": "+1/0", "above_valence_band_eV": 0.53, "below_conduction_band_eV": 0.01, "kind": "shallow donor"}], "formation_energy_with_fermi_level_at_valence_band_top_eV": {"+1": 0.39, "0": 0.92}, "formation_energy_with_fermi_level_in_mid_gap_eV": 0.66, "growth_for_these_energies": {"favours_the_defect": "most", "chemical_potentials_from_elements_at_0_K_eV": {"Zr": -1.32, "La": -2.77}, "in_equilibrium_with": ["elemental Cu", "solid ZrSb from the Materials Project", "solid Zr₄CuSb₇ from the Materials Project"]}}, "structure": {"cell": {"a": 9.888}, "sites": [["La", "12a", 0.375, 0, 0.25], ["Cu", "12b", 0.875, 0, 0.25], ["Sb", "16c", 0.0779, 0.0779, 0.0779]], "relaxed_in": "r²SCAN", "starting_structure": "a calculated one from the Materials Project"}, "ground_state": {"method": "r²SCAN", "program": "our DFT code", "energy_above_hull_meV_per_atom": 0, "magnetic_order": "none"}, "notes_on_the_results": {"notes": ["Aligned by the mean electrostatic potential, HSE06's valence-band top lies 0.15 eV below r²SCAN's, and its conduction-band bottom 0.02 eV below r²SCAN's, whose gap is 0.41 eV with the supercell's settings. These values leave out spin–orbit coupling, which narrows the ground state's gap by 0.10 eV. Unless it is said below, a deep level stays put while those edges move, so its depth changes by that edge's shift.", "The level (+1/0) is shallow: no deeper state of its electron was found by a search that began in PBEsol, and a hydrogen-like model with a calculated band mass of 0.29 free-electron masses binds it by under 0.01 eV.", "At a charge of +1, it has 4 Cu at 2.86 to 2.92 Å and 8 Sb at 3.28 to 3.46 Å, where La had 4 Cu at 3.03 Å and 8 Sb at 3.36 to 3.48 Å.", "Where Zr has a partly filled d or f shell, its levels are less sure, since r²SCAN misplaces such a shell. Much of the conduction-band bottom lies on La, whose 4f levels r²SCAN misplaces, so the defect's levels are less sure than usual. At a charge of −1 the extra electrons spread widely from each of the search's usual starting structures that settled in PBEsol, whose conduction band lies too low. So four distorted starting structures were relaxed again at a k-point where that band lies 0.36 eV higher. None gave a settled structure with those electrons localised in the gap. A DX centre isn't ruled out.", "With the Fermi level at the valence-band top, the formation energy is 2.04 eV at a charge of −1. By these runs that charge is never stable, and in a larger cell the defect may not keep it.", "The remaining notes are on the crystal's structure and ground state.", "The ground state's band edges weren't searched for again with spin–orbit coupling, so its gap with that may be too wide.", "In r²SCAN, a gap as narrow as this crystal's is often half the real one, or less."], "on_the_method": {"known_error": "Twenty donors' levels were 0.15 eV from measured ones on average, but the seven deeper than 0.1 eV were 0.4 off and the worst 1.4; formation energies were 0.5 eV off for Schottky and Frenkel pairs, nearly all in halides, and a like calculation of neutral oxygen vacancies was 0.8 eV off."}}, "run_times": {"this_property": ["Our DFT code, r²SCAN single point (20 atoms, 3×3×3 k-mesh): 12 s on 4 vCPUs (Intel Xeon 6975P-C).", "Our DFT code, HSE06 single point with band energies (20 atoms, 32 k-points, bands at 1 k-point): 5.2 min on 16 vCPUs (Intel Xeon).", "Our DFT code, r²SCAN single point with band energies (20 atoms, 4×4×4 k-mesh, bands at 4 k-points): 39 s on 4 vCPUs (Intel Xeon).", "Our DFT code, r²SCAN DFPT permittivity and Born charges with their ground state (20 atoms, 3×3×3 k-mesh): 15 min on 16 vCPUs (Intel Xeon).", "Our DFT code, r²SCAN DFPT Γ-point phonons with their ground state (20 atoms, 3×3×3 k-mesh): 24 min on 16 vCPUs (AMD EPYC).", "pydefect, finite-size charge corrections, 12 runs: 2 to 3 s each on 4 vCPUs (AMD EPYC), summing to 31 s.", "Its runs, timed or not, include those on the perfect crystal, and any on an element, but not those behind its hull of competing phases."]}}